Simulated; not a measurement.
{"formula": "AgZn2Ga3", "space_group": "Fddd", "property": "Bader charges", "method": {"name": "r²SCAN, with Bader's analysis of the density", "program": "our DFT code", "known_error": "In our tests on over 100 crystals, our DFT code's and VASP's mean charges of an element differed by 0.01 e in the median, and by about 0.3 e at most, in perchlorates, where our DFT code's match a calculation with all the electrons."}, "notes": ["Sites are numbered by element in the order of the structure's list, and are given only where an element's atoms differ by 0.05 e or more.", "A Bader charge is not an oxidation state: in a salt it's usually smaller, and in an alloy it also counts how the atoms share the space.", "Our own script averages the atoms' charges, and gives any maximum of the density on a bond between two like atoms of a non-metal or metalloid to those atoms.", "Electrons between the atoms, as in an electride, count as an atom's unless the density has a maximum there.", "The remaining notes are on the crystal's structure and ground state.", "The crystal's relaxation began in space group C2/c with 12 atoms in the primitive cell, and ended within 0.03 Å of the higher symmetry of space group Fddd."], "structure": {"origin_choice": 2, "cell": {"a": 5.063, "b": 7.666, "c": 20.763}, "sites": [["Ag", "8a", 0.125, 0.125, 0.125], ["Zn", "16g", 0.125, 0.125, 0.2889], ["Ga", "8b", 0.125, 0.125, 0.625], ["Ga", "16g", 0.125, 0.125, 0.4565]], "relaxed_in": "r²SCAN", "starting_structure": "a calculated one from the Alexandria database"}, "values": {"mean_charges_e": {"Ag": -0.31, "Zn": 0.12, "Ga": 0.02}, "charges_of_unlike_sites_e": {"Ga1": 0.09, "Ga2": -0.01}, "mean_basin_volumes_Å3": {"Ag": 19.0, "Zn": 15.2, "Ga": 17.1}}, "ground_state": {"method": "r²SCAN", "program": "our DFT code", "energy_above_hull_meV_per_atom": 99, "magnetic_order": "none"}, "run_times": {"this_property": ["Our DFT code, r²SCAN single point with Bader charges (12 atoms, 432 k-points): 25 s on 16 vCPUs (AMD EPYC)."]}}